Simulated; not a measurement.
{"formula": "Sr2CaCu3O6", "space_group": "P4/mmm", "property": "a calculation that gave no result", "of": {"calculation": "the spins' linear response", "settings": {"transition": "Néel", "functional": "r2SCAN"}}, "method": {"name": "the spins' linear response, for the crystal as relaxed in r²SCAN+U (U = 3 eV on Cu)", "program": "dft"}, "notes": ["The remaining notes are on the crystal's structure and ground state.", "r²SCAN+U can choose the wrong magnetic order, or give one to a crystal that really has none."], "caution": "The crystal's structure or ground state is in some doubt; see the notes after the results.", "structure": {"cell": {"a": 3.754, "c": 11.663}, "sites": [["Sr", "2g", 0, 0, 0.2971], ["Ca", "1a", 0, 0, 0], ["Cu", "1d", 0.5, 0.5, 0.5], ["Cu", "2h", 0.5, 0.5, 0.1462], ["O", "2h", 0.5, 0.5, 0.3463], ["O", "4i", 0, 0.5, 0.134]], "relaxed_in": "r²SCAN+U (U = 3 eV on Cu)", "starting_structure": "a calculated one from the Alexandria database"}, "ground_state": {"method": "r²SCAN+U", "program": "dft", "energy_above_hull_meV_per_atom": 90, "magnetic_order": "antiferromagnetic", "kind_of_order_is_decided_in_this_method": false}, "notes_on_the_results": {"notes": ["The calculation in r²SCAN gave no ordering temperature. The response leaves out the U with which the crystal was relaxed. In this calculation the moments die, so there is nothing to couple.", "The remaining notes are on the crystal's structure and ground state.", "The magnetic order is undecided, since the lowest states are too close to rank with confidence.", "The crystal comes out as a metal with its U, which suits insulators: a U favours moments, and an order of charges or orbitals that would open a gap can be missed."]}, "run_times": {"this_calculation": ["r²SCAN single point (24 atoms, 50 k-points, spin-polarised, light settings): 2.2 min on 4 vCPUs (Intel Xeon)."]}}